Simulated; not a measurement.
{"formula": "SnB2O3F2", "space_group": "P31m", "property": "point defect", "of": {"defect": "Cl on O's site"}, "method": {"name": "r²SCAN+rVV10 supercell at one k-point, searched from several starting structures in PBEsol, corrected for its size, and set against HSE06's band edges", "program": "VASP 6.6.1, with our DFT code for the band edges and the permittivity, and pydefect 0.10.1 for the correction"}, "notes": ["Charges from +1 to −3 were calculated, in a supercell of 96 atoms whose images lie 10.1 Å apart. There, at one mean-value k-point, away from Γ, VASP relaxed 18 defect structures with PBEsol, and then, with r²SCAN+rVV10, the best at each charge that the defect held. A relaxation stops, often at its first step in the second functional, once it is predicted to gain under 4 meV more in the first or 8 meV in the second, and that gain is counted. One that runs out of steps may have up to 50 meV left. The size correction (after Kumagai and Oba) uses a static permittivity of 8.9 to 12.7 by axis.", "Only the nearest neighbours are listed, so longer bonds may be left out.", "The remaining notes are on the crystal's structure and ground state.", "The gap in r²SCAN+rVV10 is typically 20 to 30% too narrow, by our tests."], "caution": "Some of these results are doubtful; see the notes after them.", "structure": {"cell": {"a": 4.497, "c": 4.67}, "sites": [["Sn", "1a", 0, 0, 0], ["B", "2b", "1/3", "2/3", 0.4104], ["O", "3c", 0.3924, 0, 0.3059], ["F", "2b", "1/3", "2/3", 0.7148]], "relaxed_in": "r²SCAN+rVV10", "starting_structure": "a calculated one from the Open Quantum Materials Database"}, "values": {"stable_charges": null, "transition_levels": null, "formation_energy_with_fermi_level_at_valence_band_top_eV": null, "formation_energy_with_fermi_level_in_mid_gap_eV": null}, "ground_state": {"method": "r²SCAN+rVV10", "program": "our DFT code", "energy_above_hull_meV_per_atom": 0, "magnetic_order": "none"}, "notes_on_the_results": {"notes": ["The band edges are HSE06's, by our DFT code, 5.8 eV apart. Aligned by the mean electrostatic potential, HSE06's valence-band top lies 0.50 eV below r²SCAN+rVV10's, and its conduction-band bottom 0.32 eV above r²SCAN+rVV10's, whose gap is 4.99 eV with the supercell's settings. These values leave out spin–orbit coupling, which narrows the ground state's gap by 0.05 eV. Unless it is said below, a deep level stays put while those edges move, so its depth changes by that edge's shift.", "The defect's levels aren't settled, since at a charge of −3 the whole cell rearranged. Started from the same rearrangement, the perfect supercell gains nothing that matters in PBEsol, so the rearrangement is the defect's own, and reaches too far for this cell.", "The study goes on without counting those runs of the defect, so none of the numbers below is settled. As the Fermi level rises through the gap, the defect's charge goes from +1 to 0, then −1, then −2, then −3. (+1/0) lies 4.30 eV above the valence-band top and 1.50 eV below the conduction-band bottom: its electron traps itself on a single Sn (one with 1 Cl, 2 F and 2 O neighbours). That comes from the closed shell's own orbital, counted from the band edge, which avoids the self-interaction that spreads such a carrier. This level moves with that edge, so HSE06's shift is no part of its depth. (0/−1) isn't settled: it comes out 4.77 eV above the valence-band top and 1.03 eV below the conduction-band bottom, but would move towards the trapped electron's level by as much as that one is too deep. The crossing (+1/−1) doesn't depend on that, and lies 4.54 eV above the valence-band top. (−1/−2) lies 5.06 eV above the valence-band top and 0.74 eV below the conduction-band bottom. (−2/−3) lies 5.09 eV above the valence-band top and 0.71 eV below the conduction-band bottom. A missing state could only deepen the donor level.", "At a charge of +1, it has 2 B at 1.96 Å and 1 Sn at 2.69 Å, where O had 2 B at 1.47 Å and 1 Sn at 2.27 Å, and lies 0.3 Å off the site. At a charge of −1, it has 1 B at 1.88 Å and 1 Sn at 2.59 Å, where O had 2 B at 1.47 Å and 1 Sn at 2.27 Å (of which 1 B is now 2.79 Å away), and lies 0.3 Å off the site, and one B atom has moved 1.2 Å away from the defect's site. At a charge of −2, with one unpaired electron and 70% of the atoms' spin on two Sn, it has 1 B at 1.92 Å and 2 Sn at 2.60 to 2.74 Å, where O had 2 B at 1.47 Å and 1 Sn at 2.27 Å (of which 1 B is now 2.85 Å away), and lies 0.3 Å off the site, and one B atom has moved 1.3 Å away from the defect's site. At a charge of −3, it has 1 B at 1.84 Å, where O had 2 B at 1.47 Å and 1 Sn at 2.27 Å (of which 1 Sn is now 2.95 Å away and 1 B is now 2.88 Å away), and lies 0.4 Å off the site, and one B atom has moved 1.2 Å away from the defect's site. At a charge of 0 the defect has the trapped electron. 73% of its orbital is on one Sn. The Sn's 2 bonds to O, of 2.38 Å, lengthen by 0.51 Å, its 2 bonds to F, of 2.41 Å, shorten by 0.03 Å, and its bond to Cl, of 2.69 Å, lengthens by 0.12 Å. The Sn moves 0.48 Å relative to those neighbours.", "Formation energy, not settled: 2.96 eV with the Fermi level in mid-gap (0.06 eV at the valence-band top and 1.88 eV at the conduction-band bottom), under the conditions of growth that favour the defect most, with chemical potentials, counted from the elements at 0 K, of −1.83 eV for Cl and −3.76 eV for O, in equilibrium with elemental Sn, solid SnCl₂ from the Materials Project and solid BOF from our own calculations.", "At a charge of 0 the defect can capture a hole from the valence-band top, which frees 4.30 eV. Its luminescence isn't settled, since its levels aren't, so these numbers are only for information. The atoms then move, by 6.5 amu^½ Å in mass-weighted distance, and give 1.33 eV to phonons, so the emission peaks at 2.97 eV. Of that relaxation, 0.43 eV is the correction for the cell's size, mostly for the ions' polarisation beyond it. The motion and its forces are only those within the cell. By the forces that set off that motion, the phonons' mean energy is 56 meV, and so the Huang–Rhys factor is 24. That makes the band 0.64 eV wide at half its height in the cold, and 0.72 eV at 300 K. The two states' parabolas cross 1.7 eV up, which is the classical barrier to capture without light. Any error in HSE06's gap passes into these energies.", "At a charge of −3 at least one starting structure didn't settle, or rearranged the whole cell, and is left out.", "These further numbers aren't settled. Another state at a charge of −3 isn't counted, since the whole cell rearranged. If it is counted, then by r²SCAN+rVV10's own states, at +1, 0, −1, −2 and −3, without the trapped one, (−1/−3) lies 1.00 eV below the conduction-band bottom."], "on_the_method": {"known_error": "Twenty donors' levels were 0.15 eV from measured ones on average, but the seven deeper than 0.1 eV were 0.4 off and the worst 1.4; formation energies were 0.5 eV off for Schottky and Frenkel pairs, nearly all in halides, and a like calculation of neutral oxygen vacancies was 0.8 eV off."}}, "run_times": {"this_property": ["Our DFT code, r²SCAN single point (8 atoms, 5×5×5 k-mesh): 3 s on 4 vCPUs (Intel Xeon 6975P-C).", "Our DFT code, r²SCAN single point (8 atoms, 648 k-points): 11 s on 4 vCPUs (Intel Xeon).", "Our DFT code, r²SCAN single point with band energies, 3 runs (8 atoms): from 6 s (5×5×5 k-mesh, bands at 24 k-points) to 11 s (5×5×5 k-mesh, bands at 108 k-points) on 4 vCPUs (Intel Xeon), summing to 24 s.", "Our DFT code, HSE06 single point with band energies (8 atoms, 81 k-points, bands at 3 k-points): 16 s on 16 vCPUs (Intel Xeon).", "Our DFT code, r²SCAN DFPT Γ-point phonons, permittivity and Born charges with their ground state (8 atoms, 5×5×5 k-mesh, further k-points of its own for the field's response): 33 s on 4 vCPUs (Intel Xeon).", "pydefect, finite-size charge corrections, 26 runs: 2 to 4 s each on 4 vCPUs, summing to 62 s.", "Its runs, timed or not, include those on the perfect crystal, and any on an element, but not those behind its hull of competing phases."]}}